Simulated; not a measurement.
{"title": "A matched pair for the selective deposition of Ru: Ru(tmm)(CO)₃, with aniline as the inhibitor, on WC(0001) and on SiO₂", "precursor": "Ru(tmm)(CO)₃ [tricarbonyl(trimethylenemethane)ruthenium]", "inhibitor": "aniline", "series": ["Selective deposition: Ru(tmm)(CO)₃ [tricarbonyl(trimethylenemethane)ruthenium], after aniline, on two surfaces. The first is each member in turn, and the second is amorphous SiO₂ with 4.1 OH per nm²"], "method": "Plane-wave PAW DFT, on periodic slabs. Learned potentials quenched any glass and proposed the poses and paths, and r²SCAN+rVV10 refined the lowest, so it gives the structures, bond lengths and charges. The other functionals' energies are single points on those structures, with hybrids only where the slab has a gap. A lower pose or path may exist, and only a few sorts of first reaction were searched. On a layer those were up to three sorts at what is left of the surface, and one attack on the inhibitor.", "known_errors": "Such calculations failed our test of whether they predict a measured selectivity. A kinetic rule, which we fixed beforehand, turned their energies into a call of growth on one surface, on the other, or with no selectivity. It was right for 22 of 50 published cases (44%), where always saying “no selectivity” is right for 25. Of the 25 selective cases it got 6 and had 3 backwards, and it called 9 of the other 25 selective. Where all the functionals agreed it was right for 19 of 38. On 24 further cases it got 11, as does that same guess. This tests the slabs, the energies and that rule together, and says nothing of any one energy's accuracy. The simpler comparisons of rates that are given here weren't tested themselves, and neither they nor the methods' agreement should be read as a forecast of whether or where a film grows. Each surface is one small, ideal patch, which is taken to stay as it is. A rate is that of the most reactive site that was found, however scarce, so a face with few such sites can seem as reactive as one with many. Steps, grain boundaries, dirt, later reactions, the precursor's decomposition in the gas and the growth of nuclei are left out, so a ratio of first steps' rates isn't a film's selectivity. This method's transition states missed our check against measurements: r²SCAN+rVV10 put 18 of 19, mostly of small molecules on silicon and metals, lower against the gas than experiments do, and was off by 0.38 eV on average (76% of their mean size, or 3.7 decades in a rate at 250 °C), and rev-vdW-DF2 by 0.30 eV (59%). A second check judged r²SCAN+rVV10's mean errors by pass marks that we fixed beforehand. Its measurements are mostly of small molecules, and its desorptions mostly of weakly bound ones, near 200 K. The 55 free-energy barriers to desorption from metals were 22% off, mostly too high, which passes, but is no better than guessing one value for all (rev-vdW-DF2 was 30% off, mostly too low, and misses). Without Au and Ag r²SCAN+rVV10's error is 32%, which would miss. The 31 on bare oxides and graphite were 18% off, which passes (rev-vdW-DF2 was 29% off, and misses). The 20 prefactors of desorption were 1.5 decades off, mostly too high, which only just passes, but is no better than guessing one value for all. The 16 free-energy barriers to a first reaction on metals were 26% off, mostly too low, which misses (rev-vdW-DF2 was 26% off, mostly too low, and misses). The 14 free-energy barriers to a layer's decomposition on metals were 51% off, mostly too high, which misses, and is no better than guessing one value for all (rev-vdW-DF2 was 50% off, and misses). The worst was four times too high, in a perfect layer that left its fragments no free site, and 3 more layers gave no value. The 10 chances that a precursor reacts at a collision were 4.2 decades off, too high in 8, which misses, and is no better than guessing one value for all (rev-vdW-DF2 was 4.0 decades off, too high in 8, and misses). About half of those references are our estimates from the dose that saturates a face, whereas the calculation is for its best site. The 12 chances that H₂ or CH₄ reacts at a collision with a metal were 1.6 decades off, too high in 12, which passes (rev-vdW-DF2 was 1.0 decades off, too high in 10, and passes). The 43 full layers' densities were 27% off, which misses. On metals the outcome was right for 42 of 43 molecules that react on heating, and 18 of 27 that leave whole, which misses. Another 5 of its slowest cases hadn't ended. No rate was checked for a precursor of Mo, Ru or Hf, on a native oxide, or for any precursor on a layer. The SiO₂ slab isn't in its lowest form. The values here count from the slab as it was prepared, unless they say otherwise.", "definitions": "Energies are electronic ones, in eV, with no zero-point term. A binding energy, a top and a reaction energy count from the surface and the molecule apart, and are negative where they lie lower. A reaction's top is its highest saddle, or what stands in for one, and its products may lie higher still. Its barrier is that top above the whole molecule's bound state, as it's given. No barrier was searched between that state and the gas or a path's start, so the desorption barrier is taken as the binding's size. A reaction's values are those of the site where its path was followed, and its product may lie lower at another. A table of the fastest reaction's rates takes each method's own fastest at each temperature. But on a layer each reaction's way in from the gas was followed too, and gives the top where it's the harder step. A star marks what is bound to the surface, and ·H a molecule or ligand that has taken up a hydrogen.", "rates": {"about": "Rates are by transition-state theory, from each named method's energies on r²SCAN+rVV10's structures, with a value for each temperature. The spread is the range of the methods' logarithms. rev-vdW-DF2 and optB88-vdW are close kin, so their agreement shows little. Gases are ideal, with their translation, rigid rotation, symmetry number and spin. Calculated vibrations are r²SCAN+rVV10's harmonic ones, of the whole molecule and of the surface's light atoms that it engages. A small imaginary one counts as real, and any under 50 cm⁻¹ is raised to that. Estimated vibrations come from a rule of ours, which turns a gas's rigid motions into soft vibrations and is fitted to calculated ones, so their prefactors are only typical ones. On 919 calculated states, most of them outside that fit, it misses the free energy's thermal part by 12% on average (about 13-fold in a rate at 280 °C), and by far more with bulky ligands, so it's shifted to match a like calculated state where there is one. For a bulky precursor that is bonded or reacting on an insulator's layer, that shift instead comes from fits of ours to how tightly its structure is held, made on about 4,000 calculated states. With each face left out in turn, they miss those states' thermal part by 5% on average (about threefold in a rate at 250 °C). They're less sure in the most crowded states, and at a top that is no saddle. On a conductor's layer the same fits are used, and are less sure, since they were made on insulators. They're corrected there by half of their mean miss on the clean face, for that precursor or else for others. Every site is taken to cover 0.2 nm², to match the calculated one, to ignore its neighbours and to trap each molecule that strikes it while it's empty. Desorption follows from that by detailed balance. “At once” marks a constant over kT/h, about 10¹³ s⁻¹, where this theory fails and no spread is given. A reaction's rate is how fast an unreacted site is converted for good, if that were its only reaction. A product can fall back until its by-product leaves, or until a further step uses it up, which is assumed to take a second. Only the time that a site spends unreacted is counted, so a rate can exceed that step's. A reaction with no barrier, whose product lies below the bound molecule, is taken straight from the gas, with no wait as that molecule, so its rate is an upper limit. An H atom that splits off an arriving molecule on a metal is assumed not to return. The rate includes the wait for a molecule, so it can't exceed the collisions, and methods that all reach that limit may still differ on the barrier. Tunnelling, other conformers and a weakly bound molecule's free gliding are left out, so the spread isn't the whole error. These are single steps on an ideal face, and not rates of growth.", "celsius": [150, 250, 350], "pressures_Pa": {"precursor": 10, "inhibitor": 100}}, "surfaces": {"WC(0001)": {"is": "bare WC(0001), ending in W", "work_function_eV": {"r²SCAN+rVV10": 5.17}}, "SiO₂": {"is": "amorphous SiO₂ with 4.1 OH per nm²", "note": "This is one patch of 1.5 nm² of one glass, whose sites differ from each other and from other patches'. It has strained small rings, and hollows about 5 Å deep.", "its_form_here": "These are the values of another form of the surface, 0.02 eV below the prepared one in r²SCAN+rVV10, to which it relaxed once a molecule was taken off.", "slab's_band_edges_from_the_vacuum_eV": {"r²SCAN+rVV10": {"highest_filled": -7.92, "lowest_empty": -1.73}, "HSE06-D3(BJ)": {"highest_filled": -8.86, "lowest_empty": -1.55}}}}, "precursor_on_the_clean_surfaces": {"WC(0001)": {"cell": "0.88 nm², 84 atoms before the gas, 3×3 k-points and 540 eV", "doubts": ["Some of these results are doubtful; see the notes after them."], "whole_molecule": {"held_by": "13 bonds between its C and the face's W and 2 bonds between its O and the face's W", "shortest_distances_Å": {"its C to the face's W": 2.1, "its O to the face's W": 2.22}, "its_most_stretched_bond": "Ru–C, by 69%", "bader_charge_of_the_bound_molecule_e": -3.02, "binding_energy_eV": {"r²SCAN+rVV10": -6.31, "rev-vdW-DF2": -5.86, "optB88-vdW": -5.58, "spread": "0.73 eV (12%)"}, "vibrations": "calculated", "desorption": {"log10_prefactor_per_second_at_250_C": 20.4, "log10_rate_constant_per_second": {"r²SCAN+rVV10": [-56.4, -41.7, -31.8], "rev-vdW-DF2": [-51.1, -37.4, -28.1], "optB88-vdW": [-47.7, -34.7, -25.9], "spread": [8.7, 7.0, 5.9]}}}, "fastest_reaction_by_r²SCAN+rVV10_at_250_C": {"equation": "Ru(tmm)(CO)₃ → C₇H₅O₃Ru* + H*, by C–H scission", "sort": "scission of one of its C–H bonds", "lengths_at_its_top_Å": {"C–H, parting": 1.64}, "bader_charge_of_the_gas's_atoms_at_its_end_e": -3.75, "barrier_eV": {"r²SCAN+rVV10": 0.64, "rev-vdW-DF2": 0.58, "optB88-vdW": 0.61, "spread": "0.06 eV (9%)"}, "vibrations": "calculated and estimated", "log10_prefactor_per_second_at_250_C": 13.7}, "log10_rate_of_the_fastest_reaction_per_site_per_second": {"r²SCAN+rVV10": [4.2, 4.2, 4.1], "rev-vdW-DF2": [4.2, 4.2, 4.1], "optB88-vdW": [4.2, 4.2, 4.1], "spread": [0.0, 0.0, 0.0]}, "other_reactions": [{"equation": "Ru(tmm)(CO)₃ → Ru(tmm)(CO)₂* + CO*", "doubts": ["Some of these results are doubtful; see the notes after them."], "notes_on_the_results": {"doubts": ["At 250 °C its product mostly falls back.", "Another proposed path, which might be lower, came to nothing in DFT."]}}], "notes_on_the_results": {"doubts": ["The bound molecule has a bond far longer than in the gas (Ru–C, by 69%), so it's only loosely called whole. Its binding, and the barriers that count from it, are those of a molecule that has already opened or partly come apart."]}}, "SiO₂": {"cell": "1.45 nm², 101 atoms before the gas, 1×1 k-points and 540 eV", "whole_molecule": {"held_by": "1 hydrogen bond between its O and the face's H", "shortest_distances_Å": {"its O to the face's H": 2.04}, "bader_charge_of_the_bound_molecule_e": 0.04, "binding_energy_eV": {"r²SCAN+rVV10": -0.86, "rev-vdW-DF2": -0.73, "optB88-vdW": -1.06, "HSE06-D3(BJ)": -0.93, "ωB97M-V": -0.89, "spread": "0.33 eV (38%)"}, "vibrations": "calculated", "desorption": {"log10_prefactor_per_second_at_250_C": 17.6, "log10_rate_constant_per_second": {"r²SCAN+rVV10": [8.8, 10.5, 11.6], "rev-vdW-DF2": [10.3, 11.7, 12.7], "optB88-vdW": [6.3, 8.5, 9.9], "HSE06-D3(BJ)": [7.9, 9.8, 11.0], "ωB97M-V": [8.4, 10.2, 11.4], "spread": [4.0, 3.2, 2.8]}}}, "fastest_reaction_by_r²SCAN+rVV10_at_250_C": {"equation": "O–H* + Ru(tmm)(CO)₃ → O–Ru(CO)₃(tmm·H)*", "doubts": ["Some of these results are doubtful; see the notes after them."], "sort": "addition of the face's O–H to its tmm ligand and its Ru", "lengths_at_its_top_Å": {"O–H, parting": 1.51, "H–C, forming": 1.3, "Ru–O, forming": 3.41}, "bader_charge_of_the_gas's_atoms_at_its_end_e": 0.73, "barrier_eV": {"r²SCAN+rVV10": 1.03, "rev-vdW-DF2": 0.96, "optB88-vdW": 0.96, "HSE06-D3(BJ)": 1.05, "ωB97M-V": 1.02, "spread": "0.09 eV (9%)"}, "top_eV": {"r²SCAN+rVV10": 0.17, "rev-vdW-DF2": 0.24, "optB88-vdW": -0.1, "HSE06-D3(BJ)": 0.12, "ωB97M-V": 0.13, "spread": "0.34 eV (200%)"}, "reaction_energy_eV": {"r²SCAN+rVV10": -1.23, "rev-vdW-DF2": -1.05, "optB88-vdW": -1.39, "HSE06-D3(BJ)": -1.19, "ωB97M-V": -1.33, "spread": "0.34 eV (28%)"}, "vibrations": "calculated", "log10_prefactor_per_second_at_250_C": 12.0, "notes_on_the_results": {"doubts": ["By r²SCAN+rVV10 at 250 °C its product mostly falls back, so its rate rests on the assumed further step, and would be higher if that is quicker.", "Its reaction energy is that of a lower form of the product, to which no way was calculated."]}}, "log10_rate_of_the_fastest_reaction_per_site_per_second": {"r²SCAN+rVV10": [-3.4, -3.8, -5.5], "rev-vdW-DF2": [-4.3, -5.5, -6.9], "optB88-vdW": [-0.3, -2.2, -4.2], "HSE06-D3(BJ)": [-2.8, -4.1, -5.8], "ωB97M-V": [-3.0, -3.0, -4.6], "spread": [4.0, 3.3, 2.7]}, "other_reactions": [{"equation": "Ru(tmm)(CO)₃ → Ru(tmm)(CO)₂* + CO", "doubts": ["Some of these results are doubtful; see the notes after them."], "r²SCAN+rVV10": {"reaction_energy_with_the_by_product_in_the_gas_eV": 0.93}, "notes_on_the_results": {"doubts": ["Its saddle is very loose, or another motion's."]}}]}}, "inhibitor_on_the_clean_surfaces": {"WC(0001)": {"cell": "0.88 nm², 84 atoms before the gas, 3×3 k-points and 510 eV", "whole_molecule": {"held_by": "7 bonds between its C and the face's W and 1 bond between its N and the face's W", "shortest_distances_Å": {"its C to the face's W": 2.21, "its N to the face's W": 2.29}, "its_most_stretched_bond": "C–C, by 5%", "bader_charge_of_the_bound_molecule_e": -1.01, "binding_energy_eV": {"r²SCAN+rVV10": -3.31, "rev-vdW-DF2": -3.13, "optB88-vdW": -2.92, "spread": "0.39 eV (12%)"}, "vibrations": "calculated", "desorption": {"log10_prefactor_per_second_at_250_C": 19.4, "log10_rate_constant_per_second": {"r²SCAN+rVV10": [-20.0, -12.4, -7.3], "rev-vdW-DF2": [-17.8, -10.7, -5.9], "optB88-vdW": [-15.3, -8.6, -4.2], "spread": [4.7, 3.8, 3.1]}}}, "fastest_reaction_by_r²SCAN+rVV10_at_250_C": {"equation": "aniline → NHPh* + H*, by N–H scission", "doubts": ["Some of these results are doubtful; see the notes after them."], "sort": "scission of its N–H bond", "lengths_at_its_top_Å": {"N–H, parting": 1.42}, "bader_charge_of_the_gas's_atoms_at_its_end_e": -1.82, "barrier_eV": {"r²SCAN+rVV10": 0.98, "rev-vdW-DF2": 0.92, "optB88-vdW": 0.94, "spread": "0.06 eV (6%)"}, "vibrations": "calculated", "log10_prefactor_per_second_at_250_C": 13.4, "notes_on_the_results": {"doubts": ["By r²SCAN+rVV10 at 250 °C its H could return within a second, so its rate holds only if that H is carried off."]}}, "log10_rate_of_the_fastest_reaction_per_site_per_second": {"r²SCAN+rVV10": [3.9, 5.2, 5.3], "rev-vdW-DF2": [4.6, 5.3, 5.3], "optB88-vdW": [4.3, 5.3, 5.3], "spread": [0.7, 0.1, 0.0]}, "other_reactions": [{"equation": "aniline → C₆H₆N* + H*, by C–H scission", "doubts": ["Some of these results are doubtful; see the notes after them."], "notes_on_the_results": {"doubts": ["Its reaction energy is that of a lower form of the product, to which no way was calculated."]}}]}, "SiO₂": {"cell": "1.45 nm², 101 atoms before the gas, 1×1 k-points and 540 eV", "whole_molecule": {"held_by": "1 hydrogen bond between its N and the face's H", "shortest_distances_Å": {"its N to the face's H": 1.73}, "bader_charge_of_the_bound_molecule_e": 0.11, "binding_energy_eV": {"r²SCAN+rVV10": -1.13, "rev-vdW-DF2": -1.03, "optB88-vdW": -1.3, "HSE06-D3(BJ)": -1.16, "ωB97M-V": -1.17, "spread": "0.27 eV (24%)"}, "vibrations": "calculated", "desorption": {"log10_prefactor_per_second_at_250_C": 17.4, "log10_rate_constant_per_second": {"r²SCAN+rVV10": [5.1, 7.5, 9.0], "rev-vdW-DF2": [6.3, 8.5, 9.9], "optB88-vdW": [3.1, 5.8, 7.7], "HSE06-D3(BJ)": [4.7, 7.2, 8.8], "ωB97M-V": [4.7, 7.1, 8.7], "spread": [3.2, 2.7, 2.2]}}}, "fastest_reaction_by_r²SCAN+rVV10_at_250_C": {"equation": "OH* + aniline → NHPh* + H₂O", "doubts": ["Some of these results are doubtful; see the notes after them."], "sort": "condensation of its N–H with the face's O–H group", "lengths_at_its_top_Å": {"N–H, parting": 1.34, "O–H, parting": 1.34, "Si–N, forming": 1.85, "H–O, forming": 1.18}, "barrier_eV": {"r²SCAN+rVV10": 1.66, "rev-vdW-DF2": 1.54, "optB88-vdW": 1.68, "HSE06-D3(BJ)": 1.67, "ωB97M-V": 1.8, "spread": "0.26 eV (16%)"}, "desorption_barrier_of_the_by_product_eV": {"r²SCAN+rVV10": 0.5, "rev-vdW-DF2": 0.38, "optB88-vdW": 0.46, "HSE06-D3(BJ)": 0.39, "ωB97M-V": 0.47, "spread": "0.12 eV (24%)"}, "vibrations": "calculated", "log10_prefactor_per_second_at_250_C": 11.8, "notes_on_the_results": {"doubts": ["An approximate top stands in for its transition state, so its rate is rough.", "Its top is a saddle that a separate search of ours found, and wasn't converged again here."]}}, "log10_rate_of_the_fastest_reaction_per_site_per_second": {"r²SCAN+rVV10": [-6.4, -4.9, -4.1], "rev-vdW-DF2": [-5.8, -4.7, -4.0], "optB88-vdW": [-6.5, -3.6, -3.0], "HSE06-D3(BJ)": [-6.5, -4.7, -4.0], "ωB97M-V": [-8.1, -5.9, -5.0], "spread": [2.3, 2.3, 2.0]}, "other_reactions": [{"equation": "aniline → NHPh* + H*, by N–H scission, opening one of the face's Si–O bonds", "r²SCAN+rVV10": {"reaction_energy_eV": -0.46}, "notes_on_the_results": {"doubts": ["At 250 °C its product mostly falls back."]}}]}}, "inhibitor_layers": {"WC(0001)": {"form": "a layer of C₆H₆N from aniline, held by C–W and N–W bonds (aniline → C₆H₆N* + ½ H₂)", "doubts": ["Some of these results are doubtful; see the notes after them."], "molecules_in_the_cell": 3, "molecules_per_nm2": 3.4, "height_Å": 4.4, "bonds_to_the_face": {"N–W": {"for_each_molecule": 0.7, "mean_Å": 2.32}, "C–W": {"for_each_molecule": 6.7, "mean_Å": 2.35}}, "share_of_the_face_hidden_from_above": 0.97, "widest_opening_from_above_Å": 0.6, "widest_opening_with_one_missing_Å": 3.8, "energy_of_adding_the_first_eV": {"r²SCAN+rVV10": -2.32, "rev-vdW-DF2": -2.15, "optB88-vdW": -1.93, "spread": "0.39 eV (17%)"}, "notes_on_the_results": {"doubts": ["By r²SCAN+rVV10's rates aniline → C₆H₆N* + ½ H₂ (by scission of its N–H bond) is likelier than this form, but left much more of the face open in the potential's search."]}}, "SiO₂": {"form": "a layer of C₆H₆N from aniline, held by N–Si bonds, in place of some of the face's OH (aniline + OH* → C₆H₆N* + H₂O)", "molecules_in_the_cell": 5, "molecules_per_nm2": 3.4, "height_Å": 3.9, "bonds_to_the_face": {"N–Si": {"mean_Å": 1.7}}, "hydrogen_bonds": {"the face's O–H to its N": {"for_each_molecule": 0.2, "mean_Å": 1.78}, "its N–H to the face's O": {"for_each_molecule": 0.2, "mean_Å": 2.17}}, "share_of_the_face_hidden_from_above": 0.81, "widest_opening_from_above_Å": 3.2, "widest_opening_with_one_missing_Å": 4.3, "energy_of_adding_the_first_eV": {"r²SCAN+rVV10": 0.11, "rev-vdW-DF2": 0.12, "optB88-vdW": -0.07, "HSE06-D3(BJ)": -0.05, "ωB97M-V": 0.0, "spread": "0.19 eV (173%)"}, "notes_on_the_results": {"doubts": ["By r²SCAN+rVV10 this form wouldn't be taken up in 100 s at 100 Pa and then stay for a second, between 100 and 300 °C, so the layer may not form.", "At 200 °C, with the inhibitor at 100 Pa and what it gives off at 0.1 Pa, this layer's free energy is about 0.4 eV a cell above that of a layer of 1 molecule, by r²SCAN+rVV10 and a lone molecule's thermal terms. So it would fill only with more of the inhibitor, or less of that gas."]}}}, "precursor_on_a_full_layer": {"SiO₂": "It wasn't calculated, since this layer isn't shown to stay at any of these temperatures, by any of the methods."}, "precursor_on_a_layer_with_one_molecule_missing": {"WC(0001)": {"cell": "0.88 nm², with 110 atoms in the slab and its layer, 2×2 k-points and a cutoff of 540 eV", "whole_molecule": {"held_by": "bonding of its C to the face's W and bonding of its H to the face's W", "shortest_distances_Å": {"its C to the face's W": 2.25}, "height_of_its_Ru_above_the_undisturbed_layer's_highest_heavy_atom_Å": 0.7, "bader_charge_of_the_bound_molecule_e": -1.71, "binding_energy_eV": {"r²SCAN+rVV10": -1.76, "rev-vdW-DF2": -1.6, "optB88-vdW": -1.7, "spread": "0.16 eV (9%)"}, "vibrations": "estimated", "desorption": {"log10_prefactor_per_second_at_250_C": 19.3, "log10_rate_constant_per_second": {"r²SCAN+rVV10": [-2.1, 2.0, 4.8], "rev-vdW-DF2": [-0.2, 3.5, 6.1], "optB88-vdW": [-1.4, 2.5, 5.2], "spread": [1.9, 1.5, 1.3]}}}, "fastest_reaction_by_r²SCAN+rVV10_at_250_C": {"equation": "Ru(tmm)(CO)₃ → C₇H₅O₃Ru* + H*, by C–H scission", "sort": "scission of one of its C–H bonds", "lengths_at_its_top_Å": {"C–H, parting": 1.6}, "barrier_eV": {"r²SCAN+rVV10": 0.37, "rev-vdW-DF2": 0.34, "optB88-vdW": 0.34, "spread": "0.03 eV (8%)"}, "vibrations": "estimated", "log10_prefactor_per_second_at_250_C": 12.7}, "log10_rate_of_the_fastest_reaction_per_site_per_second": {"r²SCAN+rVV10": [4.2, 4.2, 4.1], "rev-vdW-DF2": [4.2, 4.2, 4.1], "optB88-vdW": [4.2, 4.2, 4.1], "spread": [0.0, 0.0, 0.0]}, "other_reactions": [{"equation": "Ru(tmm)(CO)₃ → Ru(tmm)(CO)₂* + CO*", "notes_on_the_results": {"doubts": ["At 250 °C its product mostly falls back.", "Its own way in had a hump, which isn't counted, since in the learned potential another pose gets to the face more easily. No path between the two was searched."]}}, {"equation": "Ru(tmm)(CO)₃ → its products* (Ru–C parted)", "doubts": ["Some of these results are doubtful; see the notes after them."], "notes_on_the_results": {"doubts": ["No barrier was found.", "That nothing hinders its way from the gas is the learned potential's finding alone."]}}]}, "SiO₂": "It wasn't calculated, since this layer isn't shown to stay at any of these temperatures, by any of the methods."}, "comparison": {"about": "These are calculated steps on ideal slabs, and no forecast of whether or where a film grows, even where the methods agree. A rule that we built on such steps called 22 of 50 published cases of selective deposition rightly (44%), where always saying “no selectivity” gets 25. What follows comes from the same states as the rates above. The precursor's uptake is how often an empty site gains it for at least a second. Where the bound molecule stays that long, every collision is assumed to count, less any that a calculated saddle before that state turns back. Otherwise it's the collisions times the chance of its likeliest reaction that leaves its central atom there. It has a range where a product can fall back or carry that atom off, or where the whole molecule, if it ignored its neighbours, would fill most sites but leaves within a second, as the further step that uses that state up takes a second or no time. Where r²SCAN+rVV10 has a by-product leave within that second, its calculated exit is the further step, and gives no range. By our own criterion the inhibitor stays where a lone molecule takes the layer's form within 100 s at 100 Pa, and then can't return to the gas within a second. A form that loses an H to a metal, or an acidic one to a bare metallic nitride's N or a metal's adsorbed O (whose hop to the metal is assumed), stays instead unless it's over 0.2 eV uphill in free energy, with that H adsorbed or gone as H₂ at 0.1 Pa, and always where we lack the H's energy. The layer is then taken to be complete, unless heat removes one of its molecules, or takes one over the top of a scission on a metal (other than a β hydrogen's), within a second, which may only thin it, and the precursor then has no rate. Nor has it where a form that wouldn't last crosses such a top, or loses one of two fragments other than H, sooner than it returns to the gas. Otherwise, where no form stays the surface is taken to be clean, though a few molecules may still break there, and where only another form does, whose layer wasn't calculated, the precursor has no rate. A layer is full by our own cut-off on what a further molecule gains, and a missing molecule's site is as it was before the inhibitor came. Further bonds, cross-links and reactions of a molecule's leftover ligands are left out, and only a few sorts of loss were searched. A form that has given off a by-product is assumed not to return, though on a hydroxylated oxide it might, by taking a neighbouring OH's proton.", "the_inhibitor's_fate": {"WC(0001)": {"note": "These leave out its decomposition, which has no calculated rate.", "r²SCAN+rVV10": ["stays unless it decomposes", "stays unless it decomposes", "stays but may not fill its layer"], "rev-vdW-DF2": ["stays unless it decomposes", "stays but may not fill its layer", "stays but may not fill its layer"], "optB88-vdW": ["stays but may not fill its layer", "stays but may not fill its layer", "stays but may not fill its layer"]}, "SiO₂": {"r²SCAN+rVV10": ["reacts too slowly to stay", "reacts too slowly to stay", "reacts too slowly to stay"], "rev-vdW-DF2": ["reacts too slowly to stay", "reacts too slowly to stay", "reacts too slowly to stay"], "optB88-vdW": ["reacts too slowly to stay", "reacts too slowly to stay", "reacts too slowly to stay"], "HSE06-D3(BJ)": ["reacts too slowly to stay", "reacts too slowly to stay", "reacts too slowly to stay"], "ωB97M-V": ["reacts too slowly to stay", "reacts too slowly to stay", "reacts too slowly to stay"]}}, "log10_of_the_precursor's_uptake_on_WC(0001)_over_that_on_SiO₂": {"without the inhibitor": {"r²SCAN+rVV10": [7.6, 8.0, "7.0 to 9.6"], "rev-vdW-DF2": [8.5, "7.9 to 9.6", "7.5 to 11.0"], "optB88-vdW": [4.5, "4.7 to 6.4", "4.8 to 8.3"], "spread": [4.0, 3.3, 2.7]}}, "at_250_C": {"the inhibitor": "By r²SCAN+rVV10, on WC(0001) the inhibitor stays unless it decomposes, and on SiO₂ it reacts too slowly to stay. On WC(0001) the layer's form comes from scission of one of its C–H bonds, but a lone molecule mostly reacts by scission of its N–H bond, from which no way to that form was calculated. On WC(0001) no rate is given for the layer's loss by heat or H₂. On SiO₂ the inhibitor would react in about 10^4.9 s, so a longer dose or a slightly lower barrier would leave some of it. On SiO₂ the inhibitor's own barrier is rough, as its top is no saddle.", "without the inhibitor": "By r²SCAN+rVV10, on WC(0001) the precursor binds by 6.3 eV and stays, and is assumed to be taken up at every collision, which is an upper limit, as any barrier on its way in is left out. On WC(0001) its bound state already has a bond far longer than in the gas, and so is partly reacted. On SiO₂ the precursor is taken up by reacting (O–H* + Ru(tmm)(CO)₃ → O–Ru(CO)₃(tmm·H)*), at about 10^-4 s⁻¹. Its calculated uptake is at least tenfold faster on WC(0001) by all 3 methods."}}, "run_times": {"about": "Measured hours of all the calculations that this pair draws on, most of which other records share. A card is a GPU.", "programs": ["dft", "dft", "PET-MAD-S 1.6.0", "simple-dftd3 1.7"], "r²SCAN+rVV10": {"core_hours": 859.14}, "rev-vdW-DF2": {"core_hours": 99.2}, "optB88-vdW": {"core_hours": 81.74}, "HSE06-D3(BJ)": {"core_hours": 3.92, "card_hours": 0.13}, "ωB97M-V": {"core_hours": 11.46, "card_hours": 0.27}, "searches, and other runs": {"core_hours": 418.61, "card_hours": 0.25}}}